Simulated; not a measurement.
{"formula": "BiGeF5", "space_group": "P1", "property": "band gap", "method": {"name": "HSE06, without phonons or spin–orbit coupling, but for the values that name the coupling", "program": "dft", "known_error": "In our tests on 56 compounds of Tl, Pb or Bi, HSE06 without spin–orbit coupling missed the measured gap by 0.5 eV on average, and was usually too wide."}, "notes": ["The change that spin–orbit coupling makes to the gap is from HSE06 made self-consistent with it.", "In our tests on 16 gaps under 4 eV, HSE06 with the coupling was 0.2 eV narrower than measured on average, and it can be 1 eV narrower in an ionic crystal.", "Coordinates of k are in the reciprocal axes of the conventional cell."], "caution": "The crystal's structure or ground state is in some doubt; see the notes after the results.", "values": {"band_gap_eV": 5.27, "gap_type": "indirect", "valence_top_at": "zone-boundary point k = (0, 0, 0.5)", "conduction_bottom_at": "zone-boundary point k = (0.5, −0.5, 0)", "least_direct_gap_eV": 5.37, "least_direct_gap_at": "zone-boundary point k = (0.5, −0.5, 0)", "band_gap_with_spin_orbit_eV": 4.19, "least_direct_gap_with_spin_orbit_eV": 4.38}, "structure": {"cell": {"a": 4.938, "b": 6.8, "c": 7.163, "alpha": 97.31, "beta": 107.9, "gamma": 93.8}, "sites": [["Bi", "1a", 0, 0, 0], ["Bi", "1a", 0.4874, 0.4942, 0.0231], ["Ge", "1a", 0.1819, 0.736, 0.4634], ["Ge", "1a", 0.7424, 0.2378, 0.561], ["F", "1a", 0.0941, 0.2777, 0.7887], ["F", "1a", 0.1046, 0.9684, 0.3376], ["F", "1a", 0.0682, 0.8384, 0.6738], ["F", "1a", 0.1177, 0.6597, 0.0518], ["F", "1a", 0.3078, 0.3032, 0.1862], ["F", "1a", 0.5937, 0.4268, 0.6988], ["F", "1a", 0.6308, 0.0429, 0.6954], ["F", "1a", 0.6102, 0.8367, 0.9966], ["F", "1a", 0.7506, 0.2293, 0.0717], ["F", "1a", 0.7841, 0.6256, 0.3326]], "relaxed_in": "r²SCAN", "starting_structure": "a calculated one from the Alexandria database"}, "ground_state": {"method": "r²SCAN", "program": "dft", "energy_above_hull_meV_per_atom": 47, "band_gap_eV": 4.53, "band_gap_with_spin_orbit_eV": 3.51, "magnetic_order": "none"}, "notes_on_the_results": {"notes": ["The remaining notes are on the crystal's structure and ground state.", "The crystal's relaxation moved far from the starting structure."]}, "run_times": {"this_property": ["HSE06 single point with band energies, 2 runs (14 atoms): 18 s (16 k-points, bands at 1 k-point) and 28 s (24 k-points, bands at 5 k-points) on 16 vCPUs (AMD EPYC).", "HSE06+SOC single point with band energies (14 atoms, 16 k-points, bands at 1 k-point): 3.0 min on 16 vCPUs (AMD EPYC).", "Together these used 60 vCPU-minutes."]}}